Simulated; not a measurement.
{"formula": "Ta4Nb3V", "space_group": "P4/mmm", "property": "magnetic ground state among collinear orders", "method": {"name": "r²SCAN", "program": "dft", "known_error": "On metals of V to Ni other than oxides and halides in our tests, it told rightly whether a magnet has a net moment or is an antiferromagnet in 82 of 96, made strong magnets' net moments 14% too large on average, and gave moments to 13 of 22 that have no magnetic order. Its competing phases and elements may have used any of our builds. Put on one zero, their energies agreed within 0.13 meV per atom in nine of ten, but about one magnetic run in fifty ended in another state."}, "notes": ["The moments are spins alone, and a site's is that within a sphere whose radius is about 0.4 of its atom's shortest bond.", "A label such as Nb2 counts that element's sites, in the structure's order.", "The values with spin–orbit coupling rest on a further run, with no atom moved and the spins started along c. All the others leave it out.", "Plain r²SCAN's moments in the antiferromagnetic metals that we tested were about right where the measured ones are large, but 1 to 2 μB too high where those are about 2 μB or less. Plain r²SCAN also gives moments, small or large, to many metals that have no magnetic order."], "caution": "Some of these results are doubtful; see the notes after them.", "structure": {"cell": {"a": 3.284, "c": 13.046}, "sites": [["Ta", "2g", 0, 0, 0.1283], ["Ta", "2g", 0, 0, 0.3827], ["Nb", "1c", 0.5, 0.5, 0], ["Nb", "2h", 0.5, 0.5, 0.2549], ["V", "1d", 0.5, 0.5, 0.5]], "relaxed_in": "r²SCAN", "starting_structure": "a calculated one from the Alexandria database"}, "values": {"magnetic_order": "antiferromagnetic", "kind_of_order_is_decided_in_this_method": true, "net_moment_μB_per_formula_unit": 0.0, "site_moments_μB": {"Nb2": [0.03, -0.03], "V": [1.5, -1.5]}, "with_spin_orbit": {"sizes_of_spin_moments_μB": {"V": 1.5}}, "without_it_on_the_same_k_points": {"sizes_of_spin_moments_μB": {"V": 1.51}}, "list_of_orders": [{"order": "the ground state's order (spins opposed in all of the V–V pairs at 3.28 Å, none at 4.64 Å and none at 13.06 Å)", "energy_meV_per_magnetic_atom": -83}, {"order": "spins opposed in all of the V–V pairs at 3.28 Å, none at 4.64 Å and all at 13.06 Å", "energy_meV_per_magnetic_atom": -77}, {"order": "spins opposed in half of the V–V pairs at 3.28 Å, half at 4.64 Å and none at 13.06 Å", "energy_meV_per_magnetic_atom": -49}, {"order": "spins opposed in half of the V–V pairs at 3.28 Å, all at 4.64 Å and none at 13.06 Å", "energy_meV_per_magnetic_atom": -16.9}, {"order": "parallel spins (1.2 μB on V)", "energy_meV_per_magnetic_atom": 0}]}, "ground_state": {"method": "r²SCAN", "program": "dft", "energy_above_hull_meV_per_atom": 36}, "notes_on_the_results": {"notes": ["By their coarse meshes of k-points, the list's energies can be several meV off.", "Spins are opposed in all of the V–V pairs at 3.28 Å and in none at 4.64 Å. The spins form alternating (110) layers, 2.3 Å apart.", "This is the lowest state found from eight collinear starts. The list's distances and energies, per V, are from rougher runs with fewer k-points, on the structure relaxed from parallel spins. With the two compared states relaxed and with the full k-points, this state lies 88 meV per V below parallel spins. The list leaves out further states, from −10.9 up."]}}